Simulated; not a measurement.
{"formula": "SrLaCuAlO5", "space_group": "Pbcm", "property": "effective masses", "method": {"name": "r²SCAN without spin–orbit coupling or phonons, as the bare bands' conductivity masses, averaged over each edge's carriers at 300 K", "program": "The DFT code and BoltzTraP2 26.3.1", "known_error": "We have no test on magnets, whose masses depend strongly on the functional."}, "notes": ["A carrier's mass is the harmonic mean over directions.", "The distance to the next band is the least at one k-point, among the states within 0.1 eV of the edge.", "The moments are held in their order, which a real crystal may have lost at 300 K. Another order, even of nearly the same energy, can halve or double a heavy mass.", "Values are capped at 50 mₑ. A heavier mass is only rough, and the interpolation's noise can make it far too light.", "Coordinates of k are in the reciprocal axes of the conventional cell.", "The remaining notes are on the crystal's structure and ground state.", "r²SCAN can choose the wrong magnetic order, or give one to a crystal that really has none."], "caution": "Some of these results are doubtful; see the notes after them.", "values": {"electron_mass_mₑ": 1.2, "electron_masses_by_direction_mₑ": {"along c": 0.77, "along b": 0.79, "along a": "over 50"}, "electron_density_of_states_mass_mₑ": 2.1, "effective_density_of_conduction_states_at_300_K_per_cm3": 7.8e+19, "conduction_bottom_at": "zone-boundary point k = (0, 0, 0.5)", "distance_to_the_next_conduction_band_of_its_spin_eV": 0.51, "hole_mass_mₑ": 0.58, "hole_masses_by_direction_mₑ": {"along b": 0.3, "along c": 0.55, "along a": "over 50"}, "hole_density_of_states_mass_mₑ": 1.8, "effective_density_of_valence_states_at_300_K_per_cm3": 6e+19, "valence_top_at": "Γ", "distance_to_the_next_valence_band_of_its_spin_eV": 0.48}, "structure": {"cell": {"a": 7.952, "b": 11.031, "c": 5.435}, "sites": [["Sr", "4d", 0.2591, 0.0965, 0.25], ["La", "4d", 0.1913, 0.6338, 0.25], ["Cu", "4d", 0.0225, 0.3735, 0.25], ["Al", "4d", 0.4946, 0.3415, 0.25], ["O", "4a", 0, 0, 0], ["O", "4c", 0.0308, 0.25, 0], ["O", "4c", 0.4365, 0.25, 0], ["O", "4d", 0.2851, 0.8557, 0.25], ["O", "4d", 0.3783, 0.4746, 0.25]], "relaxed_in": "r²SCAN", "starting_structure": "a calculated one from the Materials Project"}, "ground_state": {"method": "r²SCAN", "program": "dft", "energy_above_hull_meV_per_atom": 34, "magnetic_order": "antiferromagnetic"}, "notes_on_the_results": {"notes": ["Electrons, whose edge lies at the zone-boundary point k = (0, 0, 0.5): 0.77 mₑ along c, 0.79 along b and 82 along a, with a harmonic mean of 1.16. Their density-of-states mass, with all bands and valleys, is 2.13 mₑ. At the edge's own wavevector, the next band of its spin lies 0.74 eV higher. Among the states within 0.1 eV of the edge, that vertical distance falls to about 0.51 eV.", "Holes, whose edge lies at Γ: 0.30 mₑ along b, 0.55 along c and 5000 along a, with a harmonic mean of 0.58. Their density-of-states mass, with all bands and valleys, is 1.78 mₑ. At the edge's own wavevector, the next band of its spin lies 0.83 eV lower. Among the states within 0.1 eV of the edge, that vertical distance falls to about 0.48 eV.", "The gap of these bands, 0.61 eV, is well under HSE06's, 2.86, but HSE06 can overstate the gaps of such compounds, so either may be the nearer.", "The remaining notes are on the crystal's structure and ground state.", "Without a U, the gap in r²SCAN of a compound with moments on an open d shell can be several times too narrow."]}, "run_times": {"this_property": ["r²SCAN single point with band energies, 9 runs (36 atoms, 90 k-points, spin-polarised): from 39 s (bands at 1 k-point) to 4.8 min (bands at 250 k-points) on 16 vCPUs (AMD EPYC), summing to 29 min.", "BoltzTraP2, band interpolation and Boltzmann transport (36 atoms, 8 bands, 655 irreducible k-points): 20 s on 4 vCPUs (Intel Xeon).", "Together these used 7.8 vCPU-hours."]}}